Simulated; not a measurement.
{"formula": "Mg3Ni2Ga2", "space_group": "Pbcm", "property": "Bader charges", "method": {"name": "r²SCAN, with Bader's analysis of the density", "program": "our DFT code", "known_error": "In our tests on over 100 crystals, our DFT code's and VASP's mean charges of an element differed by 0.01 e in the median, and by about 0.3 e at most, in perchlorates, where our DFT code's match a calculation with all the electrons."}, "notes": ["Sites are numbered by element in the order of the structure's list, and are given only where an element's atoms differ by 0.05 e or more.", "A Bader charge is not an oxidation state: in a salt it's usually smaller, and in an alloy it also counts how the atoms share the space.", "Our own script averages the atoms' charges, and gives any maximum of the density on a bond between two like atoms of a non-metal or metalloid to those atoms.", "Electrons between the atoms, as in an electride, count as an atom's unless the density has a maximum there."], "structure": {"cell": {"a": 5.207, "b": 7.006, "c": 12.479}, "sites": [["Mg", "4d", 0.1215, 0.2431, 0.25], ["Mg", "8e", 0.3585, 0.6038, 0.5975], ["Ni", "8e", 0.1373, 0.5387, 0.0908], ["Ga", "4c", 0.1455, 0.25, 0], ["Ga", "4d", 0.367, 0.5935, 0.25]], "relaxed_in": "r²SCAN", "starting_structure": "a calculated one from the Alexandria database"}, "values": {"mean_charges_e": {"Mg": 1.55, "Ni": -1.36, "Ga": -0.97}, "charges_of_unlike_sites_e": {"Ga1": -0.47, "Ga2": -1.46}, "mean_basin_volumes_Å3": {"Mg": 6.6, "Ni": 22.3, "Ga": 24.8}}, "ground_state": {"method": "r²SCAN", "program": "our DFT code", "energy_above_hull_meV_per_atom": 32, "magnetic_order": "none"}, "run_times": {"this_property": ["Our DFT code, r²SCAN single point with Bader charges (28 atoms, 210 k-points): 62 s on 16 vCPUs (Intel Xeon)."]}}